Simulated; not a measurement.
{"formula": "NiCr2O6", "space_group": "P-1", "property": "band gap", "method": {"name": "HSE06, without phonons or spin–orbit coupling", "program": "dft", "known_error": "In our tests on 44 magnetic insulators of 3d metals, HSE06 missed the measured gap, mostly an edge of absorption, by 0.7 eV on average, and was usually too wide."}, "notes": ["Whether the gap is direct is judged in the zone of the magnetic cell, which is twice as large as the crystal's primitive cell and folds its bands.", "Excitations within a partly filled d shell can absorb light far below this gap.", "The remaining notes are on the crystal's structure and ground state.", "r²SCAN+U can choose the wrong magnetic order, or give one to a crystal that really has none."], "structure": {"cell": {"a": 5.022, "b": 7.146, "c": 9.088, "alpha": 102.76, "beta": 90.58, "gamma": 98.18}, "sites": [["Ni", "1a", 0, 0, 0], ["Ni", "2i", 0.0502, 0.9748, 0.6603], ["Cr", "2i", 0.153, 0.432, 0.2378], ["Cr", "2i", 0.4791, 0.294, 0.5215], ["Cr", "2i", 0.5015, 0.2907, 0.9088], ["O", "2i", 0.1215, 0.1799, 0.1997], ["O", "2i", 0.172, 0.1529, 0.5297], ["O", "2i", 0.1383, 0.5137, 0.7582], ["O", "2i", 0.204, 0.1367, 0.8534], ["O", "2i", 0.3054, 0.4533, 0.4256], ["O", "2i", 0.3205, 0.4438, 0.0623], ["O", "2i", 0.3039, 0.8281, 0.0238], ["O", "2i", 0.3551, 0.8311, 0.6002], ["O", "2i", 0.3872, 0.7015, 0.2857]], "relaxed_in": "r²SCAN+U (U = 2.4 eV on Ni and 1 eV on Cr)", "starting_structure": "a guess, made by putting other elements into another crystal's structure, and relaxing or resizing it with learned potentials"}, "values": {"band_gap_eV": 2.52, "gap_type": "indirect", "least_direct_gap_eV": 2.61, "sizes_of_the_largest_moments_within_atomic_spheres_μB": {"Ni": 1.66, "Cr": 0.83, "O": 0.14}}, "ground_state": {"method": "r²SCAN+U", "program": "dft", "energy_above_hull_meV_per_atom": 108, "band_gap_eV": 1.36, "magnetic_order": "antiferromagnetic"}, "run_times": {"this_property": ["HSE06 single point with band energies (54 atoms, 12 k-points, bands at 8 k-points, spin-polarised): 2.3 min on 32 vCPUs (AMD EPYC)."]}}